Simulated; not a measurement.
{"formula": "AgAuCd2", "space_group": "Fm-3m", "property": "optical response and colour of a metal", "method": {"name": "r²SCAN", "program": "dft", "known_error": "In our tests on 21 metals, its reflectance near 633 nm missed the measured one by 4 percentage points in the median, but by 19 to 28 in copper, TiN and AuAl₂, and in an earlier test by 38 in VN."}, "notes": ["The spectrum is that of independent particles, without local fields or spin–orbit coupling. The free electrons' damping isn't calculated, but taken as 0.1 eV. The transitions between bands are smeared by 0.1 eV, and their lifetimes, which would smooth peaks and dips, are left out.", "A reflectance is a flat surface's at normal incidence, and the colour is that of its mirror reflection in daylight. They and ε are means over polarisations. The film is free-standing and has that mean ε, and the sunlight is AM1.5G. The sphere is far smaller than the wavelength, and a value for a range is a mean over photon energy. The dip is the lowest clear local minimum from 390 to 750 nm, and its place is only rough.", "r²SCAN puts the filled d bands of Ag and Au too high, so any transitions from them begin too low, in a true metal by some tenths of an eV.", "The lowest plasmon is taken as the first energy at which ε₁ rises through zero with an ε₂ under 2, or under 5 if that zero is sharp."], "structure": {"cell": {"a": 6.691}, "sites": [["Ag", "4a", 0, 0, 0], ["Au", "4b", 0.5, 0.5, 0.5], ["Cd", "8c", 0.25, 0.25, 0.25]], "relaxed_in": "r²SCAN", "starting_structure": "a measured one from the Crystallography Open Database"}, "values": {"unscreened_plasma_energy_of_free_electrons_eV": 8.81, "lowest_plasmon_eV": null, "interband_onset_eV": null, "reflectance_percent": {"450 nm": 67, "550 nm": 63, "633 nm": 61, "650 nm": 63}, "permittivity_at_633_nm": {"ε1": -7.5, "ε2": 12}, "dip_in_reflectance": {"wavelength_nm": 620, "reflectance_percent": 61}, "interband_ε2": {"0.5 eV": 87, "0.75 eV": 19, "1 eV": 6.9, "1.25 eV": 3.5, "1.5 eV": 2.0, "2 eV": 12, "3 eV": 8.3, "5 eV": 2.4}, "plasmonic_quality_−ε1/ε2_at_633_nm": 0.63, "colour_CIELAB": {"L*": 84, "a*": 1, "b*": -4, "C*": 4}, "sunlight_absorbed_by_an_opaque_piece_percent": 19, "daylight_through_a_10_nm_film_percent": 27, "absorption_of_a_small_sphere_in_water_um2_per_um3": {"400 to 700 nm": 16, "700 to 1350 nm": 1.4}, "mean_interband_ε2_from_800_to_2500_nm": 16}, "ground_state": {"method": "r²SCAN", "program": "dft", "energy_above_hull_meV_per_atom": 3, "magnetic_order": "none"}, "notes_on_the_results": {"notes": ["The mean ε₁ first rises through zero at 6.48 eV, but with an ε₂ of 2.1 that is too damped to count as a plasmon. With such a loss a zero counts only if its width is under a fifth of its energy, and this one's width is 5.26 eV. The mean ε has no plasmon up to 21 eV.", "Up to 8 eV, the mean ε₂ of the transitions between bands has local peaks of 91 at 0.5 eV and 14 at 2.3 eV. It is already over 1 at 0.3 eV, the lowest energy that is looked at, so no onset is given.", "Between 0.5 and 5 eV, a small sphere of it in water absorbs with its most prominent peak at 4.65 eV, where its cross-section for each volume is 176 μm² per μm³ and ε is −2.8 + 2.6i. The sphere's plasmon needs ε₁ near −3.5 and a small ε₂."]}, "run_times": {"this_property": ["r²SCAN single point with independent-particle optics (4 atoms, 9×9×9 k-mesh, 23 empty bands): 46 s on 4 vCPUs (AMD EPYC)."]}}